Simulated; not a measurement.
{"formula": "RbKGeSe2S", "space_group": "C2/m", "property": "Bader charges", "method": {"name": "r²SCAN+rVV10, with Bader's analysis of the density", "program": "our DFT code", "known_error": "In our tests on over 100 crystals, our DFT code's and VASP's mean charges of an element differed by 0.01 e in the median, and by about 0.3 e at most, in perchlorates, where our DFT code's match a calculation with all the electrons."}, "notes": ["A Bader charge is not an oxidation state: in a salt it's usually smaller, and in an alloy it also counts how the atoms share the space.", "Our own script averages the atoms' charges, and gives any maximum of the density on a bond between two like atoms of a non-metal or metalloid to those atoms.", "The remaining notes are on the crystal's structure and ground state.", "The gap in r²SCAN+rVV10 is typically 20 to 30% too narrow, by our tests."], "structure": {"cell": {"a": 13.71, "b": 6.884, "c": 9.899, "beta": 127.06}, "sites": [["Rb", "4i", 0.2033, 0, 0.8239], ["K", "4i", 0.4157, 0, 0.6391], ["Ge", "4i", 0.1197, 0, 0.1859], ["Se", "4i", 0.113, 0, 0.4116], ["Se", "4i", 0.3079, 0, 0.2403], ["S", "4g", 0, 0.2454, 0]], "relaxed_in": "r²SCAN+rVV10", "starting_structure": "a calculated one from the Open Quantum Materials Database"}, "values": {"mean_charges_e": {"Rb": 0.82, "K": 0.82, "Ge": 1.2, "Se": -0.95, "S": -0.94}, "mean_basin_volumes_Å3": {"Rb": 29.5, "K": 22.1, "Ge": 14.8, "Se": 43.1, "S": 33.9}}, "ground_state": {"method": "r²SCAN+rVV10", "program": "our DFT code", "energy_above_hull_meV_per_atom": 0, "magnetic_order": "none"}, "run_times": {"this_property": ["Our DFT code, r²SCAN+rVV10 single point with Bader charges (12 atoms, 108 k-points): 15 s on 16 vCPUs (Intel Xeon)."]}}